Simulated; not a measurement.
{"formula": "Zr2NiIr", "space_group": "Pmn2_1", "property": "electric field gradients and quadrupole couplings", "method": {"name": "r²SCAN", "program": "our DFT code", "known_error": "These runs use's own PAW data, which differ from the ground state's."}, "notes": ["The gradients are for atoms at rest. Vzz is the tensor's principal value of largest size. A coupling is the size of eQVzz/h, for the isotope's tabulated quadrupole moment Q (Stone, IAEA, INDC(NDS)-0833, 2021). A site's number counts its element's sites in the structure's order.", "Spin–orbit coupling is left out, which can move the gradients at and beside Ir. In our tests it moved some heavy elements' by next to nothing, and Bi's in Bi₂Se₃ by over half."], "caution": "Some of these results are doubtful; see the notes after them.", "values": {"sites": {"Zr1": {"Vzz_1e21_V_per_m2": -3.37, "asymmetry": 0.62, "isotope": "91Zr", "quadrupole_coupling_size_MHz": 14.3, "highest_NQR_line_MHz": 4.04}, "Zr2": {"Vzz_1e21_V_per_m2": 8.21, "asymmetry": 0.8, "isotope": "91Zr", "quadrupole_coupling_size_MHz": 34.9, "highest_NQR_line_MHz": 9.54}, "Ni": {"Vzz_1e21_V_per_m2": 2.65, "asymmetry": 0.82, "isotope": "61Ni", "quadrupole_coupling_size_MHz": 10.4, "highest_NQR_line_MHz": 5.74}, "Ir": {"Vzz_1e21_V_per_m2": 22.0, "asymmetry": 0.64, "Vzz_axis": "at 86° to its shortest bond (to Ni)", "isotope": "191Ir", "quadrupole_coupling_size_MHz": 434, "highest_NQR_line_MHz": 231}}}, "structure": {"cell": {"a": 4.258, "b": 6.341, "c": 5.228}, "sites": [["Zr", "2a", 0, 0.0678, 0], ["Zr", "2a", 0, 0.575, 0.2248], ["Ni", "2a", 0, 0.6995, 0.7047], ["Ir", "2a", 0, 0.213, 0.5095]], "relaxed_in": "r²SCAN", "starting_structure": "a guess, made by putting other elements into another crystal's structure, and relaxing or resizing it with learned potentials"}, "ground_state": {"method": "r²SCAN", "program": "our DFT code", "energy_above_hull_meV_per_atom": 0, "magnetic_order": "none"}, "notes_on_the_results": {"notes": ["By Löwdin's projections in our DFT code, Ir's d orbitals hold 8.05 electrons, and dxy + dx²−y² − (dxz + dyz)/2 − dz² is −0.02, with z along the axis of Vzz. These counts move charge from anions to cations, so they compare only between sites with like neighbours, and to about 0.03 electron. A positive imbalance makes Vzz more positive, but uneven p orbitals, which aren't counted, often outweigh it.", "The gradient at Ir is less sure than the known error says.", "The gradient at Ni is less sure than the known error says. In our repeats of gradients over 0.3 × 10²¹ V/m² that passed our other checks, our DFT code's and VASP's sizes differed by over a quarter at 17 of 48 sites of Ni, against 4% of the sites of most other elements.", "At Zr1, Zr2 and Ni, a coarser mesh of k-points may change the gradient by up to a quarter, or by 0.04 × 10²¹ V/m² where it is small.", "Where the asymmetry is near 1, Vzz's sign and axis say little.", "The remaining notes are on the crystal's structure and ground state.", "Learned potentials relaxed some other structures of this formula and put them higher, and DFT didn't calculate them, so one may still be lower."]}, "run_times": {"this_property": ["Our DFT code, r²SCAN single point with electric field gradients (8 atoms, 2,772 k-points): 5.0 min on 4 vCPUs (Intel Xeon).", "Our DFT code, r²SCAN single point with electric field gradients on a coarser k-mesh as a check (8 atoms, 1,344 k-points): 2.5 min on 4 vCPUs (Intel Xeon).", "Our DFT code, r²SCAN single point (8 atoms, 630 k-points): 56 s on 4 vCPUs (AMD EPYC).", "Together these used 33 vCPU-minutes."]}}